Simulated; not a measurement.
{"formula": "BiAl(BO3)2", "space_group": "C2", "property": "second-order optical susceptibility", "method": {"name": "r²SCAN perturbation theory to third order, for the electrons at low frequency with the ions held", "program": "The DFT code, with our own scripts for the figures over directions", "known_error": "In our tests on 17 crystals with gaps over 1.5 eV in r²SCAN, a main entry was typically 15% from the one measured with infrared light and at worst 3 times it, in NaNO₂, and small entries were far rougher."}, "notes": ["The response has local fields but no excitons, and keeps r²SCAN's own gap, which is about 4.8 eV on its k-mesh, though a mesh can miss the band edges.", "d is half of χ⁽²⁾, in Voigt's notation with x along a, y along b and z normal to both. Symmetry, and Kleinman's at low frequency, gives the entries that aren't listed, and all change sign in the inverted crystal.", "A powder's d is Kurtz and Perry's root mean square over orientations, which ignores phase matching. The largest d is a size, without its sign.", "Where a cation has a lone pair, as Pb, Bi and Sn can, r²SCAN can greatly overstate the polar distortion, as it did in PbTiO₃ and Sn₂P₂S₆.", "The tests that give the known error had no compound of Bi.", "The values leave out spin–orbit coupling.", "The remaining notes are on the crystal's structure and ground state.", "With spin–orbit coupling a gap in r²SCAN is usually too narrow, so it needn't be nearer the real one than the gap without."], "values": {"powder_d_pm_per_V": 2.22, "largest_d_with_pump_and_harmonic_polarised_alike_pm_per_V": 3.33, "light_polarised_for_that_d": "at θ = 60° from z and φ = 51° from x", "d_pm_per_V": {"d14": -2.41, "d22": -1.99, "d16": -0.22, "d23": 0.12}, "refractive_indices_for_light_polarised": {"along b": 1.669, "at θ = 31° from z and φ = 0° from x": 1.683, "at θ = 59° from z and φ = 180° from x": 1.816}, "miller_ratio_pm_per_V": 0.289}, "structure": {"cell": {"a": 7.521, "b": 5.416, "c": 6.883, "beta": 105.89}, "sites": [["Bi", "2a", 0, 0, 0], ["Al", "2b", 0, 0.7325, 0.5], ["B", "4c", 0.2474, 0.5785, 0.2807], ["O", "4c", 0.1011, 0.9245, 0.7102], ["O", "4c", 0.1571, 0.5525, 0.4228], ["O", "4c", 0.2059, 0.7332, 0.1169]], "relaxed_in": "r²SCAN", "starting_structure": "a calculated one, made by putting other elements into a structure from the Materials Project or the Crystallography Open Database and relaxing it with the learned potential PET-OMat"}, "ground_state": {"method": "r²SCAN", "program": "dft", "energy_above_hull_meV_per_atom": 26, "magnetic_order": "none"}, "notes_on_the_results": {"notes": ["Miller's ratio is the powder's d over the cube of the mean linear susceptibility. The run bounds its own numerical error at 0.01 pm/V in an entry of d.", "The remaining notes are on the crystal's structure and ground state.", "Without spin–orbit coupling, a wide gap in r²SCAN of an oxide of Bi is typically within about 10% of the measured edge of absorption."]}, "run_times": {"this_property": ["r²SCAN DFPT Raman tensors and χ⁽²⁾ with their ground state (10 atoms, 48 k-points, further k-points of its own for the field's response): 14 s on 16 vCPUs (AMD EPYC)."]}}